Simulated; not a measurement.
{"formula": "LaCu4AsP2", "space_group": "P4/nmm", "property": "relaxed structure and formation energy", "method": {"name": "r²SCAN", "program": "dft", "known_error": "On compounds other than oxides and halides in our tests, it missed measured formation enthalpies by 0.06 eV per atom and volumes by 1.6% on average. Its competing phases and elements may have used any of our builds. Put on one zero, their energies agreed within 0.13 meV per atom in nine of ten, but about one magnetic run in fifty ended in another state."}, "notes": ["A learned potential took the relaxation's first steps, and DFT finished it. No distortion of lower symmetry was looked for, except any that an order of spins or orbitals brings, so the crystal may be unstable against one.", "The hull is built from a list of measured and predicted phases of these elements, in the same method. Most of those were relaxed by a learned potential and then loosely by DFT, which in a few left the potential's cell as it was.", "In our tests the cohesive energies of 22 transition metals missed by 0.4 eV per atom on average, and a compound carries its elements' errors in proportion.", "The states at the Fermi level are averaged over about 0.1 eV.", "Our list of phases has no other structure of this formula, so none was compared."], "values": {"formation_energy_eV_per_atom": -0.524, "energy_above_hull_meV_per_atom": 39, "cohesive_energy_eV_per_atom": 4.17, "band_gap_eV": 0.0, "states_at_fermi_level_per_eV_per_atom": 0.15, "unenhanced_sommerfeld_coefficient_mJ_per_K2_per_mol_of_atoms": 0.35, "density_g_per_cm3": 6.9, "volume_Å3_per_atom": 15.94, "magnetic_order": "none", "dimensions_of_bonding": 3, "is_polar": false, "nearest_neighbours_Å": {"P–P": 2.29, "Cu–P": 2.41, "Cu–As": 2.46, "La–P": 3.09}, "neighbours": {"La": "8 P (4 at 3.09 and 4 at 3.23 Å), 8 Cu (4 at 3.14 and 4 at 3.15 Å) and 1 As at 3.23 Å [1 more As at 4.15 Å]", "Cu": "2 P at 2.41 Å, 2 As at 2.46 and 2.54 Å, 3 Cu (2 at 2.63 and 1 at 2.72 Å) and 2 La at 3.14 and 3.15 Å", "As": "8 Cu (4 at 2.46 and 4 at 2.54 Å) and 1 La at 3.23 Å", "P": "1 P at 2.29 Å, 4 Cu at 2.41 Å and 4 La (2 at 3.09 and 2 at 3.23 Å)"}, "lowest_mixture_of_other_formulas": [{"formula": "La5Cu19P12", "space_group": "Cm", "share_of_atoms": 0.45, "formation_energy_eV_per_atom": -0.617, "structure_is_by_analogy": true}, {"formula": "Cu2P", "space_group": "Fm-3m", "share_of_atoms": 0.3, "formation_energy_eV_per_atom": -0.123, "structure_is_from": "Alexandria"}, {"formula": "LaCuAs2", "space_group": "Fmm2", "share_of_atoms": 0.25, "formation_energy_eV_per_atom": -0.994, "structure_is_by_analogy": true}], "energy_above_that_mixture_meV_per_atom": 39}, "structure": {"origin_choice": 2, "cell": {"a": 5.879, "c": 7.377}, "sites": [["La", "2c", 0.25, 0.25, 0.0267], ["Cu", "8j", 0.0263, 0.0263, 0.6822], ["As", "2c", 0.25, 0.25, 0.4643], ["P", "4f", 0.75, 0.25, 0.1549]], "relaxed_in": "r²SCAN", "before_relaxation": {"source": "a calculated one, made by putting other elements into a structure from the Materials Project or the Crystallography Open Database and relaxing it with the learned potential PET-OMat", "space_group": "P4/nmm", "origin_choice": 2, "cell": {"a": 5.888, "c": 7.442}, "sites": [["La", "2c", 0.25, 0.25, 0.025], ["Cu", "8j", 0.0246, 0.0246, 0.6852], ["As", "2c", 0.25, 0.25, 0.4641], ["P", "4f", 0.75, 0.25, 0.1545]]}}, "notes_on_the_results": {"notes": ["Through its 1 As and 8 P, La shares faces with 4 La and 4 Cu, edges with 4 La and 4 Cu, and corners with 20 Cu. Through its 2 As and 2 P, Cu shares a face with 1 La, edges with 1 La and 5 Cu, and corners with 5 La and 10 Cu (Cu–As/P–Cu 98 to 164°).", "The formation energy is relative to double hcp La, fcc Cu, black As (not its usual form) and black P (measured enthalpies usually start from red P or else from white P, which lies higher).", "No lower state came from starting with parallel spins.", "Its electrons could fill whole bands, but these overlap the next by at least 0.98 eV."]}, "run_times": {"relaxation_and_ground_state": ["The learned potential PET-MAD, first guess at the structure, which DFT may not use (16 atoms): 10 s on 4 vCPUs (Intel Xeon).", "r²SCAN single point, 5 runs (16 atoms): from 12 s (150 k-points, light settings) to 31 s (36 k-points, spin-polarised) on 4 vCPUs, summing to 1.7 min.", "r²SCAN relaxation (16 atoms, 150 k-points, 6 steps): 44 s on 4 vCPUs (Intel Xeon).", "r²SCAN single point with band energies (16 atoms, 192 k-points, bands at 90 k-points): 27 s on 4 vCPUs (AMD EPYC 9R45).", "Together these used 12 vCPU-minutes."]}}